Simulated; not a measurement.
{"formula": "Ca4ScHf3As8", "space_group": "R-3m", "property": "relaxed structure and formation energy", "method": {"name": "r²SCAN", "program": "dft", "known_error": "On compounds other than oxides and halides in our tests, it missed measured formation enthalpies by 0.06 eV per atom and volumes by 1.6% on average. Its competing phases and elements may have used any of our builds. Put on one zero, their energies agreed within 0.13 meV per atom in nine of ten, but about one magnetic run in fifty ended in another state."}, "notes": ["A learned potential took the relaxation's first steps, and DFT finished it. No distortion of lower symmetry was looked for, except any that an order of spins or orbitals brings, so the crystal may be unstable against one.", "The values with spin–orbit coupling rest on a further run, with no atom moved. All the others leave it out.", "The hull is built from a list of measured and predicted phases of these elements, in the same method. Most of those were relaxed by a learned potential and then loosely by DFT, which in a few left the potential's cell as it was.", "In our tests the cohesive energies of 22 transition metals missed by 0.4 eV per atom on average, and a compound carries its elements' errors in proportion.", "The states at the Fermi level are averaged over about 0.1 eV.", "A label such as Ca1 counts that element's sites, in the structure's order.", "Our list of phases has no other structure of this formula, so none was compared."], "structure": {"cell": {"a": 7.902, "c": 20.319}, "sites": [["Ca", "3a", 0, 0, 0], ["Ca", "9e", 0.5, 0, 0], ["Sc", "3b", 0, 0, 0.5], ["Hf", "9d", 0.5, 0, 0.5], ["As", "6c", 0, 0, 0.2411], ["As", "18h", 0.1652, 0.8348, 0.0923]], "relaxed_in": "r²SCAN", "before_relaxation": {"source": "a calculated one from the Alexandria database", "space_group": "R-3m", "cell": {"a": 7.929, "c": 20.388}, "sites": [["Ca", "3a", 0, 0, 0], ["Ca", "9e", 0.5, 0, 0], ["Sc", "3b", 0, 0, 0.5], ["Hf", "9d", 0.5, 0, 0.5], ["As", "6c", 0, 0, 0.2413], ["As", "18h", 0.1653, 0.8347, 0.0922]]}}, "values": {"formation_energy_eV_per_atom": -1.369, "energy_above_hull_meV_per_atom": 10, "cohesive_energy_eV_per_atom": 4.77, "band_gap_eV": 0.0, "states_at_fermi_level_per_eV_per_atom": 0.17, "unenhanced_sommerfeld_coefficient_mJ_per_K2_per_mol_of_atoms": 0.41, "density_g_per_cm3": 6.08, "volume_Å3_per_atom": 22.89, "magnetic_order": "none", "formation_energy_with_spin_orbit_eV_per_atom": -1.369, "band_gap_with_spin_orbit_eV": 0.0, "states_at_fermi_level_with_spin_orbit_per_eV_per_atom": 0.17, "dimensions_of_bonding": 3, "is_polar": false, "nearest_neighbours_Å": {"Hf–As": 2.73, "Sc–As": 2.75, "Ca–As": 2.94}, "neighbours": {"Ca1": "6 As at 2.94 Å [CaAs₆ octahedron, angles 84 to 96°]", "Ca2": "6 As (2 at 2.95 and 4 at 2.96 Å) [CaAs₆ octahedron, angles 84 to 96°]", "Sc": "6 As at 2.75 Å [ScAs₆ octahedron]", "Hf": "6 As (4 at 2.73 and 2 at 2.74 Å) [HfAs₆ octahedron]", "As1": "3 Hf at 2.74 Å and 3 Ca at 2.95 Å", "As2": "2 Hf at 2.73 Å, 1 Sc at 2.75 Å and 3 Ca (1 at 2.94 and 2 at 2.96 Å)"}, "shortest_distances_of_other_pairs_Å": {"Ca–Ca": 3.95, "Sc–Hf": 3.95, "Hf–Hf": 3.95}, "lowest_mixture_of_other_formulas": [{"formula": "CaHfAs2", "space_group": "R-3m", "share_of_atoms": 0.75, "formation_energy_eV_per_atom": -1.358, "structure_is_from": "Alexandria"}, {"formula": "CaAs", "space_group": "P-62m", "share_of_atoms": 0.125, "formation_energy_eV_per_atom": -1.288, "structure_is_from": "the Materials Project"}, {"formula": "ScAs", "space_group": "Fm-3m", "share_of_atoms": 0.125, "formation_energy_eV_per_atom": -1.593, "structure_is_from": "the Materials Project"}], "energy_above_that_mixture_meV_per_atom": 10}, "notes_on_the_results": {"notes": ["Through its 6 As, Ca1 shares edges with 6 Ca and 6 Hf, and corners with 6 Sc. Through its 6 As, Ca2 shares edges with 6 Ca, 2 Sc and 4 Hf, and corners with 6 Hf. Through its 6 As, Sc shares edges with 6 Ca and 6 Hf, and corners with 6 Ca. Through its 6 As, Hf shares edges with 6 Ca, 2 Sc and 4 Hf, and corners with 6 Ca.", "The formation energy is relative to fcc Ca, hcp Sc (ferromagnetic in r²SCAN, unlike the real metal; the moments lower that metal by about 40 meV per Sc atom), hcp Hf and black As (not its usual form).", "No moments survive from a start with parallel spins."]}, "run_times": {"relaxation_and_ground_state": ["The learned potential PET-MAD, first guess at the structure, which DFT may not use (16 atoms): 14 s on 4 vCPUs (AMD EPYC).", "r²SCAN single point, 2 runs (16 atoms): 20 s (3×3×3 k-mesh, spin-polarised) and 23 s (108 k-points, light settings) on 4 vCPUs (Intel Xeon).", "r²SCAN single point, 2 runs (16 atoms): 11 s (108 k-points, spin-polarised, light settings) and 30 s (700 k-points) on 16 vCPUs (Intel Xeon).", "r²SCAN relaxation (16 atoms, 5×5×5 k-mesh, 4 steps): 15 s on 16 vCPUs (Intel Xeon).", "r²SCAN single point with band energies (16 atoms, 5×5×5 k-mesh, bands at 90 k-points): 35 s on 16 vCPUs (Intel Xeon).", "r²SCAN single point with density of states (16 atoms, 4×4×4 k-mesh, 8×8×8 k-mesh for the density of states): 17 s on 16 vCPUs (Intel Xeon).", "r²SCAN+SOC single point with density of states (16 atoms, 4×4×4 k-mesh, 8×8×8 k-mesh for the density of states): 64 s on 16 vCPUs (Intel Xeon).", "Together these used 50 vCPU-minutes."]}}